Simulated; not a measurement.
{"series": "Reductive elimination of H–OSiMe3 from MH(OSiMe3), in the gas", "what_changes": "the central atom, M", "about": "These values are gathered from the members' own records, and the series may have further members that aren't given here. A pair of members is compared in the methods that have both. The methods disagree on it if two put it in opposite orders, each by more than any stated margin, and it's otherwise too close to tell if one is within that margin. Signs are counted likewise. A percentage is null where the mean size is within the margin. Agreement between methods doesn't show that they're right.", "quantities": [{"quantity": "the reaction's enthalpy at 298 K, in kJ/mol", "methods_and_checks": ["Single points, in Gaussian bases, on PBE0-D3(BJ) structures, with shared vibrational and spin–orbit terms. CCSD(T) is in a triple-zeta basis, with MP2's correction to quadruple zeta. A member may never have been made. The check that follows covers only the members that are marked as within it. On 16 measured enthalpies of reductive elimination (of H2, CH4, SiH4 or a halogen, mostly from groups 13 and 14), ωB97M-V is off by a mean of 11 kJ/mol (3.7%), and passes the marks that were set beforehand."], "members": [{"member": "ZnH(OSiMe3)", "ωB97M-V": 48.5, "PBE0-D3(BJ)": 46.4, "r²SCAN-D4": 69.5, "ωB97M(2)": 56.6, "CCSD(T)": 64.6}, {"member": "SeH(OSiMe3)", "ωB97M-V": 81.6, "PBE0-D3(BJ)": 90.7, "r²SCAN-D4": 93.1, "ωB97M(2)": 90.6, "CCSD(T)": 79.9}, {"member": "TeH(OSiMe3)", "note": "Te has a degenerate ground state, whose spin–orbit lowering (about 27 kJ/mol to first order) is treated only roughly, and may be missed in part or wholly. Every method shares that error.", "ωB97M-V": 38.9, "PBE0-D3(BJ)": 46.9, "r²SCAN-D4": 46.3, "ωB97M(2)": 48.3, "CCSD(T)": 41.3}], "agreement": {"margin": 4.0, "all methods": {"on_each_member's_sign": {"agree": 3, "disagree": 0}, "on_each_pair's_order": {"agree": 2, "disagree": 0, "too_close_to_tell": 1}}, "PBE0-D3(BJ) against ωB97M-V": {"on_each_member's_sign": {"agree": 3, "disagree": 0}, "on_each_pair's_order": {"agree": 2, "disagree": 0, "too_close_to_tell": 1}, "mean_difference": 5.0, "mean_absolute_difference_as_percent_of_the_mean_size": 11.4, "mean_absolute_difference_in_changes_between_members_as_percent_of_their_mean_size": 26.2}, "r²SCAN-D4 against ωB97M-V": {"on_each_member's_sign": {"agree": 3, "disagree": 0}, "on_each_pair's_order": {"agree": 3, "disagree": 0}, "mean_difference": 13.3, "mean_absolute_difference_as_percent_of_the_mean_size": 23.6, "mean_absolute_difference_in_changes_between_members_as_percent_of_their_mean_size": 31.9}, "ωB97M(2) against ωB97M-V": {"on_each_member's_sign": {"agree": 3, "disagree": 0}, "on_each_pair's_order": {"agree": 3, "disagree": 0}, "mean_difference": 8.83, "mean_absolute_difference_as_percent_of_the_mean_size": 15.7, "mean_absolute_difference_in_changes_between_members_as_percent_of_their_mean_size": 3.0}, "CCSD(T) against ωB97M-V": {"on_each_member's_sign": {"agree": 3, "disagree": 0}, "on_each_pair's_order": {"agree": 3, "disagree": 0}, "mean_difference": 5.6, "mean_absolute_difference_as_percent_of_the_mean_size": 12.0, "mean_absolute_difference_in_changes_between_members_as_percent_of_their_mean_size": 41.7}}}, {"quantity": "the saddle point's enthalpy over the separate reactants at 298 K, in kJ/mol", "methods_and_checks": ["Single points, in Gaussian bases, on PBE0-D3(BJ) structures, with shared vibrational and spin–orbit terms. CCSD(T) is in a triple-zeta basis, with MP2's correction to quadruple zeta. A member may never have been made. The check that follows covers only the members that are marked as within it. A check on 9 measured activation energies (of β-hydride elimination from alkyls of B, Al and Ga, and of the decay of SiH4, Si2H6 and GeH4) missed its marks, as only 5 gave a saddle in PBE0. With ωB97M-V added for such saddles, 9 of the same cases give one, and ωB97M-V is off by a mean of 10 kJ/mol (6.3%), and most on Si2H6, whose saddle lies under its products. Its changes between like molecules are 83% off, and too few are clear for a verdict."], "members": [{"member": "ZnH(OSiMe3)", "ωB97M-V": 289.7, "PBE0-D3(BJ)": 273.9, "r²SCAN-D4": 268.7, "ωB97M(2)": 290.2, "CCSD(T)": 276.8}, {"member": "SeH(OSiMe3)", "note": "The saddle is a singlet, and leads to products of that spin or to their complex. Reaching the triplet product needs a change of spin, and a saddle in that spin may lie lower.", "ωB97M-V": 172.2, "PBE0-D3(BJ)": 167.3, "r²SCAN-D4": 161.4, "ωB97M(2)": 169.9, "CCSD(T)": 166.6}, {"member": "TeH(OSiMe3)", "note": "The saddle is a singlet, and leads to products of that spin or to their complex. Reaching the triplet product needs a change of spin, and a saddle in that spin may lie lower. Te has a degenerate ground state, whose spin–orbit lowering (about 27 kJ/mol to first order) is treated only roughly, and may be missed in part or wholly. Every method shares that error.", "ωB97M-V": 170.9, "PBE0-D3(BJ)": 163.0, "r²SCAN-D4": 157.3, "ωB97M(2)": 166.8, "CCSD(T)": 163.9}], "agreement": {"margin": 4.0, "all methods": {"on_each_member's_sign": {"agree": 3, "disagree": 0}, "on_each_pair's_order": {"agree": 2, "disagree": 0, "too_close_to_tell": 1}}, "PBE0-D3(BJ) against ωB97M-V": {"on_each_member's_sign": {"agree": 3, "disagree": 0}, "on_each_pair's_order": {"agree": 2, "disagree": 0, "too_close_to_tell": 1}, "mean_difference": -9.53, "mean_absolute_difference_as_percent_of_the_mean_size": 4.5, "mean_absolute_difference_in_changes_between_members_as_percent_of_their_mean_size": 9.2}, "r²SCAN-D4 against ωB97M-V": {"on_each_member's_sign": {"agree": 3, "disagree": 0}, "on_each_pair's_order": {"agree": 2, "disagree": 0, "too_close_to_tell": 1}, "mean_difference": -15.1, "mean_absolute_difference_as_percent_of_the_mean_size": 7.2, "mean_absolute_difference_in_changes_between_members_as_percent_of_their_mean_size": 8.6}, "ωB97M(2) against ωB97M-V": {"on_each_member's_sign": {"agree": 3, "disagree": 0}, "on_each_pair's_order": {"agree": 2, "disagree": 0, "too_close_to_tell": 1}, "mean_difference": -1.97, "mean_absolute_difference_as_percent_of_the_mean_size": 1.1, "mean_absolute_difference_in_changes_between_members_as_percent_of_their_mean_size": 3.9}, "CCSD(T) against ωB97M-V": {"on_each_member's_sign": {"agree": 3, "disagree": 0}, "on_each_pair's_order": {"agree": 2, "disagree": 0, "too_close_to_tell": 1}, "mean_difference": -8.5, "mean_absolute_difference_as_percent_of_the_mean_size": 4.0, "mean_absolute_difference_in_changes_between_members_as_percent_of_their_mean_size": 6.1}}}]}